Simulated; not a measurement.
{"formula": "Ba4AlSbO8", "space_group": "Cmmm", "property": "large polarons", "method": {"name": "r²SCAN, by Fröhlich's model and Feynman's solution of it, from the band masses, the Born charges and the vibrations at Γ", "program": "dft", "known_error": "In our tests on six simple semiconductors and halides, the electrons' coupling lay within 20% of the value that follows from measurements in five (listed by Devreese, arXiv:cond-mat/0004497) and was half of it in CuCl (whose measured phonon we took from memory), and holes, edges of d or f bands and compounds of Pb, Bi or Po weren't tested."}, "notes": ["Spin–orbit coupling is left out. Where an edge is made of the levels of Sb, other than s levels, it can change that carrier's mass severalfold, and the other values change with the mass.", "Masses are in electron masses, at the polar phonons' energy from each band edge, and α is the Fröhlich coupling. The model leaves out short-range forces, which can trap a carrier whatever its α.", "Here k is in the reciprocal vectors of the cell that is given.", "The remaining notes are on the crystal's structure and ground state.", "The gap in r²SCAN is typically 20 to 30% too narrow, by our tests."], "structure": {"cell": {"a": 5.702, "b": 13.236, "c": 5.696}, "sites": [["Ba", "4i", 0, 0.3521, 0], ["Ba", "4j", 0, 0.1441, 0.5], ["Al", "2a", 0, 0, 0], ["Sb", "2c", 0.5, 0, 0.5], ["O", "4i", 0, 0.1434, 0], ["O", "4j", 0, 0.3487, 0.5], ["O", "8o", 0.2512, 0, 0.2513]], "relaxed_in": "r²SCAN", "starting_structure": "a calculated one, made by putting other elements into a structure from the Materials Project or the Crystallography Open Database and relaxing it with the learned potential PET-OMat"}, "values": {"electron_frohlich_coupling": 2.17, "electron_polaron_binding_meV": 128, "electron_polaron_mass_m_e": 0.73, "hole_frohlich_coupling": null, "hole_polaron_binding_meV": null, "hole_polaron_mass_m_e": null, "mean_longitudinal_polar_phonon_meV": 57}, "ground_state": {"method": "r²SCAN", "program": "dft", "energy_above_hull_meV_per_atom": 0, "magnetic_order": "none"}, "notes_on_the_results": {"notes": ["ε∞ is 3.91 and ε₀ is 18.0, and 1/ε∞ − 1/ε₀, as a mean over directions, is 0.199. The longitudinal polar modes that screen most lie between 25 and 79 meV. One mean stands for them only roughly.", "Electrons, at Γ: the conductivity mass is 0.48, and α uses ⟨√m⟩² = 0.48. Summed over the polar modes, α is 2.17, and with a mean phonon of 57 meV the length √(ħ/2mω) is 11.8 Å. The polaron is bound by 128 meV, and its mass is 0.73. Another valley at the zone-boundary point k = (0, 1, 0), 0.09 eV further from the gap, is left out.", "Holes, at the zone-boundary point k = (0, 1, 0.5): the conductivity mass is 1.4, and α uses ⟨√m⟩² = 2.2. Summed over the polar modes, α is 4.56, and with a mean phonon of 57 meV the length √(ħ/2mω) is 5.6 Å. The polaron is bound by 280 meV, and its mass is 15. With the band's anisotropy, the coupling is taken to add to the polaron's mass as α = 6.65 would in a round band. By direction and band, the masses run from about 0.49 to 10 or more, so one mass stands for them only roughly. The polaron's mass is unsure, since at so strong a coupling it rises steeply with any error in α, and the carrier may trap itself. None of these numbers for the holes counts as a value, since in r²SCAN another valley at Γ, or a flat stretch of the band, lies within 0.05 eV of their edge, and the model leaves that out."]}, "run_times": {"this_property": ["r²SCAN DFPT Γ-point phonons, permittivity and Born charges with their ground state (14 atoms, 48 k-points, further k-points of its own for the field's response): 23 s on 16 vCPUs (AMD EPYC).", "r²SCAN single point with band energies, 7 runs (14 atoms, 48 k-points): from 8 s (bands at 4 k-points) to 15 s (bands at 56 k-points) on 4 vCPUs (AMD EPYC), summing to 76 s.", "Together these used 11 vCPU-minutes."]}}